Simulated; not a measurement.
{"formula": "Sr4MnF10", "space_group": "I4/m", "property": "magnetocrystalline anisotropy and orbital moments", "method": {"name": "r²SCAN with spin–orbit coupling, in the projected form, by second variation", "program": "dft", "known_error": "On insulators with first-row d³ or high-spin d⁵ ions in our tests, it missed the measured anisotropy by up to 0.35 meV per magnetic atom. On eight of those in the DFT code, second variation missed by up to 0.13 meV, which was half of that crystal's measured value, and gave the wrong sign for one with a tiny anisotropy. r²SCAN has no unique form for spins that can tilt. On 60 random magnets with small cells, in the DFT code but with older PAW data and coarser k-meshes, the spin–orbit part in its multicollinear form, which we trust less, differed from the projected form's by a median of 21%, and had the other sign for 6. In the projected form, second variation came within 10% of self-consistent runs for 56 of the 58 of those that had both."}, "notes": ["These values belong to the calculated collinear order, which may well not be the real one, and another order would have others.", "The anisotropy is for 0 K, and includes the dipolar energy.", "The remaining notes are on the crystal's structure and ground state.", "In our tests on five chlorides and bromides, the gap in r²SCAN with a U was up to 1.5 eV too narrow. We have tested no fluoride, whose gap may be several eV too narrow.", "r²SCAN+U can choose the wrong magnetic order, or give one to a crystal that really has none."], "caution": "Some of these results are doubtful; see the notes after them.", "values": {"anisotropy_constant_MJ_per_m3": 0.0064, "anisotropy_energy_meV_per_magnetic_atom": 0.0091, "easy_axis": "c", "direction_is_clear_of_the_known_error": false, "spin_magnetisation_T": 0.26}, "structure": {"cell": {"a": 8.957, "c": 5.677}, "sites": [["Sr", "8h", 0.2035, 0.3988, 0], ["Mn", "2a", 0, 0, 0], ["F", "4d", 0, 0.5, 0.25], ["F", "16i", 0.0956, 0.1896, 0.2362]], "relaxed_in": "r²SCAN+U (U = 1.7 eV on Mn)", "starting_structure": "a calculated one from the Alexandria database"}, "ground_state": {"method": "r²SCAN+U", "program": "dft", "energy_above_hull_meV_per_atom": 35, "magnetic_order": "ferromagnetic", "kind_of_order_is_decided_in_this_method": false}, "notes_on_the_results": {"notes": ["Spin–orbit coupling is added to the collinear state by second variation. In r²SCAN the spin moments within atomic spheres are Mn 4.47 μB. This calculation leaves out the U, so its moments and gap differ from the ground state's. Without spin–orbit coupling, and on a rough k-mesh, the gap is about 4.8 eV.", "The easy axis comes out as c. Spins at right angles to it, along a, cost 0.0091 meV per magnetic atom more, so K = 0.0064 MJ/m³. K is less than semilocal functionals usually miss by in an insulator, so which direction is easier isn't settled.", "In meV per magnetic atom, the energy along a less that along c is made of +0.0002 from spin–orbit coupling in second variation and +0.0089 from the dipolar fields between the atoms (without a sample's shape). Half the change in each element's spin–orbit energy is Sr +0.0000, Mn +0.0000, F +0.0002. That splits what two elements cause together equally between them, and would add up to the first part if second order were exact.", "Orbital moments projected on orthogonalised (Löwdin) atomic orbitals are all under 0.002 μB.", "The anisotropy field 2|K|/M would be 0.063 T and the hardness 0.35, but no field, magnetic hardness or energy product is given as a value, since K's sign isn't settled.", "The dipolar part is summed over the spin density of the run without spin–orbit coupling. It leaves out each atom's field on itself, taking an atom to be all the points that lie nearest to it. With touching spheres as the atoms, it would be +0.0090 meV per magnetic atom, in place of +0.0089.", "In its projected form, r²SCAN sees the spin density only along the direction that is being tested, so a tilt of the spins away from that direction has no exchange field.", "The finest k-mesh has 360 points, with a smearing of 0.05 eV. The directions are compared by their free energies at that smearing. The PAW data and the cutoff, of 627 eV, are the defaults of the DFT code.", "The remaining notes are on the crystal's structure and ground state.", "The magnetic order is undecided, since the lowest states are too close to rank with confidence.", "The gap depends on the order: in r²SCAN+U and on the same k-points, another state, with opposed spins and no net moment, has a gap that is 0.24 eV wider."]}, "run_times": {"this_property": ["r²SCAN single point (15 atoms, 45 k-points, spin-polarised): 9 s on 4 vCPUs (Intel Xeon).", "NumPy and SciPy, dipolar sum over the spin density: 8 s on 4 vCPUs (Intel Xeon).", "r²SCAN single point with force-theorem magnetic anisotropy, continued from the converged state (15 atoms, 45 k-points, 360-point k-mesh for the non-self-consistent bands, spin-polarised): 68 s on 4 vCPUs (Intel Xeon).", "Together these used 5.7 vCPU-minutes."]}}